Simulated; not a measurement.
{"formula": "NbMo5", "space_group": "Cmmm", "property": "phonon-limited electrical resistivity", "method": {"name": "Harmonic phonons and their coupling to the electrons by linear response in r²SCAN, without spin–orbit coupling, and then the Boltzmann equation, whose result our own script scales to the converged plasma energy", "program": "dft", "known_error": "In our tests it gave 0.35 to 1.6 times the measured resistivities of 37 compounds, and typically 0.85 times."}, "notes": ["Its metals are perfectly ordered here, and a real alloy of them may not be. The resistivity is the ordered model's. Scattering by disorder is left out, and can far outweigh the phonons', so the disordered alloy's may be many times higher.", "The mesh of phonons stands for a supercell 13 Å wide. The electrons' smearing of 0.4 eV, with which the phonons were calculated, can hide a weak charge-density wave. For the sums over the Fermi surface, the phonons and their coupling were interpolated onto a much denser mesh.", "The resistivity that is given without an axis is the inverse of the conductivity's mean over directions, the mean free path is a mean too, and the plasma energy a root mean square.", "In our tests on 20 superconductors, λ in r²SCAN was typically 1.5 times the value inferred from experiment."], "caution": "Some of these results are doubtful; see the notes after them.", "values": {"resistivity_300K_microohm_cm": 5.7, "resistivity_by_axis_300K_microohm_cm": {"a": 5.4, "b": 5.9, "c": 5.8}, "resistivity_rise_300K_percent_per_K": 0.38, "resistivity_77K_microohm_cm": 0.59, "resistivity_of_8nm_wire_along_best_of_three_axes_300K_microohm_cm": 14, "current_weighted_mean_free_path_300K_nm": 15, "drude_lifetime_300K_fs": 15, "electronic_thermal_conductivity_by_wiedemann_franz_300K_W_per_m_K": 130, "plasma_energy_eV": 7.5, "plasma_energy_by_axis_eV": {"a": 7.7, "b": 7.4, "c": 7.4}, "root_mean_square_fermi_speed_1e6_m_per_s": 0.84, "states_of_both_spins_at_fermi_level_per_eV_per_atom": 0.49, "electron_phonon_coupling_lambda": 0.31, "transport_electron_phonon_coupling": 0.31, "phonon_energy_below_which_half_of_the_transport_coupling_lies_meV": 25, "phonon_energy_below_which_half_of_the_resistivity_at_77K_lies_meV": 23}, "structure": {"cell": {"a": 4.487, "b": 9.526, "c": 4.487}, "sites": [["Nb", "2a", 0, 0, 0], ["Mo", "2c", 0.5, 0, 0.5], ["Mo", "4i", 0, 0.3313, 0], ["Mo", "4j", 0, 0.1682, 0.5]], "relaxed_in": "r²SCAN", "starting_structure": "a calculated one from the Alexandria database"}, "ground_state": {"method": "r²SCAN", "program": "dft", "energy_above_hull_meV_per_atom": 0, "magnetic_order": "none"}, "notes_on_the_results": {"notes": ["In μΩ cm, the resistivity is 1207 times the transport coupling, λ_tr, over the square of the plasma energy in eV, times 0.93 for how fully 300 K excites the phonons, and times 0.94 for the rest: the current favours the states that scatter least, and the bands change within kT of the Fermi level. The rise with temperature and the value at 77 K are by Ziman's formula, which at 77 K lay 10 to 80% above the full Boltzmann equation in our tests.", "The wire is a square one along a, the best of three directions at right angles, whose walls scatter every electron diffusely. Wires in other directions may differ: in our two tests on cubic metals, they gave up to 7% more in NiAl, and about twice as much in ReO₃.", "The mean free path isn't scaled to the converged plasma energy, and its convergence with the mesh for the Fermi surface wasn't checked. With an eighth of the points on the mesh for the Fermi surface, the resistivity comes out within 1%, and the wire's differs by under 1%. The full mesh's density of states is within 3% of the converged one. The phonons' own mesh wasn't refined. The phonons were calculated directly at none of the wavevectors that would double the primitive cell, so an instability there could be missed."]}, "run_times": {"this_property": ["r²SCAN single point, 2 runs (6 atoms): 7 s (96 k-points) and 20 s (972 k-points) on 4 vCPUs (Intel Xeon).", "r²SCAN relaxation (6 atoms, 420 k-points, 5 steps): 28 s on 4 vCPUs (Intel Xeon).", "r²SCAN DFPT electron–phonon coupling with its ground state, Boltzmann resistivity and Eliashberg equations (6 atoms, 6×6×6 k-mesh, 3×3×3 q-mesh, 18×18×18 fine k- and q-mesh): 9.8 min on 60 vCPUs (Intel Xeon).", "Together these used 9.9 vCPU-hours."]}}